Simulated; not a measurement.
{"material": "amorphous Hf₅₅Si₃₆Ta₉ oxide", "nominal_atomic_percent": {"Hf": 18.06, "O": 67.16, "Si": 11.82, "Ta": 2.96}, "how_its_cells_were_made": "The learned potential PET-MAD-S 1.6 cooled 6 melts of about 99 atoms (starting temperature 4000 to 4400 K) at 89 to 97 K/ps, with its pressure corrected to DFT's, to 45% of their starting temperature, and then to 300 K in a few ps. VASP, in r²SCAN+rVV10 without spin, then relaxed each glass's atoms and volume at 0 K. Springs kept the hot anions from pairing. So fast a quench leaves more disorder than a real glass has, and the composition may really crystallise or unmix.", "cell": "Number 5 of 6. One cell's values scatter about the glass's.", "atoms_in_the_cell": {"Hf": 18, "O": 65, "Si": 12, "Ta": 2}, "structure": {"method": "A learned potential's quench, last relaxed in r²SCAN+rVV10 by our DFT code.", "cubic_cell_side_angstrom": 11.229, "positions_angstrom": {"Hf": [[6.44, 10.76, 0.04], [5.93, 0.96, 7.94], [1.44, 1.9, 2.57], [5.22, 5.74, 4.84], [6.07, 2.35, 4.41], [3.95, 0.01, 5.38], [3.99, 3.58, 7.69], [9.59, 0.73, 0.98], [3.32, 2.86, 10.67], [6.96, 3.33, 0.51], [1.86, 4.59, 5.1], [0.29, 6.64, 7.21], [9.84, 9.2, 4.67], [1.81, 8.25, 4.86], [5.72, 7.43, 9.39], [6.27, 9.06, 6.3], [9.98, 3.34, 7.16], [2.5, 6.11, 10.41]], "O": [[9.48, 9.85, 8.26], [11.09, 7.94, 5.62], [1.92, 1.01, 4.49], [10.39, 10.56, 2.14], [6.33, 5.71, 8.55], [4.06, 1.68, 8.86], [7.21, 7.69, 1.41], [5.01, 1.7, 6.07], [5.81, 9.16, 10.46], [1.58, 8.13, 7.77], [0.39, 0.16, 8.57], [9.75, 0.34, 10.33], [5.5, 6.41, 11.14], [4.1, 5.03, 6.34], [1.29, 5.43, 8.64], [7.21, 11.04, 6.69], [2.96, 5.98, 1.11], [7.73, 1.44, 4.65], [5.16, 6.47, 2.58], [3.22, 2.38, 1.6], [0.07, 2.07, 6.22], [1.15, 3.58, 3.64], [2.94, 9.42, 5.95], [4.88, 8.03, 7.48], [1.91, 6.5, 5.73], [1.78, 11.18, 2.12], [4.98, 0.34, 1.12], [11.21, 9.39, 10.2], [0.02, 4.81, 6.27], [10.68, 3.49, 9.0], [9.81, 7.24, 8.0], [7.11, 5.03, 1.52], [8.11, 10.09, 1.02], [7.63, 3.84, 9.96], [2.84, 7.67, 3.26], [9.72, 7.98, 0.62], [6.7, 0.57, 9.65], [10.98, 1.97, 1.6], [2.09, 1.25, 10.69], [8.91, 8.52, 3.12], [1.57, 4.11, 10.79], [0.77, 6.97, 10.73], [5.83, 2.64, 2.39], [4.42, 1.13, 3.64], [7.83, 1.59, 0.95], [6.39, 4.23, 4.75], [2.93, 10.24, 9.25], [8.75, 1.76, 7.07], [2.39, 0.65, 6.9], [3.74, 4.54, 9.43], [6.03, 3.16, 7.95], [8.36, 4.43, 7.44], [8.46, 8.67, 6.12], [9.59, 11.02, 5.32], [1.96, 2.84, 8.6], [7.29, 8.36, 8.29], [0.6, 9.51, 3.84], [3.4, 5.23, 3.76], [6.12, 7.36, 5.28], [0.92, 8.77, 1.34], [3.57, 7.55, 9.46], [4.76, 10.56, 7.35], [2.54, 3.02, 6.11], [5.38, 10.06, 4.83], [5.18, 2.92, 11.15]], "Si": [[8.53, 8.59, 1.56], [3.49, 6.37, 2.56], [0.01, 8.24, 0.1], [0.69, 10.05, 2.29], [8.4, 0.67, 5.94], [1.56, 1.67, 5.92], [7.14, 4.33, 8.49], [6.28, 6.39, 1.31], [0.95, 3.95, 9.28], [4.61, 1.58, 2.06], [10.47, 10.54, 9.33], [8.8, 8.47, 7.74]], "Ta": [[3.26, 8.91, 7.96], [2.17, 0.69, 8.93]]}}, "density": {"method": "The volume that VASP's r²SCAN+rVV10 gave after the learned potential's quench.", "known_error": "It was 4% from the measured density (root mean square) in 45 oxide glasses and dense films.", "g_per_cm3": 5.81}, "thermal_conductivity": {"method": "Calculated by the harmonic theory of Allen and Feldman, in r²SCAN+rVV10 without spin, by our plane-wave PAW DFT code. That relaxed the cell's atoms again at its volume, to 0.003 eV/Å, and found its force constants by perturbation theory, at 500 eV and Γ. They were interpolated to 4×4×4 wavevectors, with the long-ranged forces of the Born charges. A mode's diffusivity sums its couplings to the others by the heat flux, and we gave that sum's delta function a Gaussian's standard deviation of 1.3 meV, which is four spacings of the lower half of the modes. The modes have Bose–Einstein statistics, and the structure is frozen at every temperature. Anharmonicity, the long free paths of sound waves, any electrons' heat and a film's interfaces are left out.", "known_error": "It usually reads low, and it failed its check on films. For about 55 bulk oxide glasses at room temperature, it gave a median 0.8 of the measured value, and 0.65 to 1.1 for eight in ten. About a quarter of those were measured as diffusivities, which we multiplied by our own heat capacities. For 19 oxide and nitride films the median was 0.8 too, but that range was 0.5 to 1.6, and it predicted the changes between one laboratory's films no better than assuming none. In–Zn and In–Ga–Zn oxides read 0.45 to 0.75, and no oxide of Hf or Zr could be checked. Other temperatures are nearly unchecked, and the cold values can be much lower still, as Si₃N₄'s was at 100 K.", "at_300_k_w_per_m_k": 0.553, "along_x_y_and_z_at_300_k_w_per_m_k": [0.542, 0.574, 0.544], "by_temperature_w_per_m_k": {"100 K": 0.313, "150 K": 0.402, "200 K": 0.466, "250 K": 0.515, "300 K": 0.553, "400 K": 0.606, "500 K": 0.639, "600 K": 0.66}}, "dielectric_response": {"method": "Perturbation theory in r²SCAN+rVV10 by our DFT code, on a shifted 2×2×2 mesh, with the ions' part from the harmonic modes at Γ. One soft mode can dominate that part in a cell.", "known_error": "These weren't themselves checked against measurements. In 356 oxide cells both constants were a median 2% above those of a method in VASP, whose static constant erred by about 25% against measured oxides. That one was 1.6 to 1.8 times too high for five of nine films with much La or Zr, and only 0.4 to 0.6 of the four highest measured constants, those of Nb₂O₅, SrTa₂O₆, LaLuO₃ and a bismuth borate.", "electronic_dielectric_constant": 3.14, "static_dielectric_constant": 9.68, "mean_born_charges_e": {"Hf": 4.57, "O": -2.08, "Si": 3.53, "Ta": 5.27}}, "run_times": ["r²SCAN+rVV10 relaxation, perturbation theory with a field and Allen–Feldman sums in our DFT code (97 atoms): 689 s on 16 vCPUs (AMD EPYC)."]}